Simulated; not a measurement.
{"formula": "Fe2RhAu", "space_group": "I4/mmm", "property": "electric field gradients and quadrupole couplings", "method": {"name": "r²SCAN", "program": "dft", "known_error": "These runs use the DFT code's usual PAW data, as the ground state did."}, "notes": ["The gradients are for atoms at rest. Vzz is the tensor's principal value of largest size. A coupling is the size of eQVzz/h, for the isotope's tabulated quadrupole moment Q (Stone, IAEA, INDC(NDS)-0833, 2021).", "Spin–orbit coupling is left out, which can move the gradients at and beside Au. In our tests it moved some heavy elements' by next to nothing, and Bi's in Bi₂Se₃ by over half.", "The gradients are those of the magnetic state, whose order, uneven filling of the orbitals or slight distortion can give a site a gradient or an asymmetry that the structure's symmetry forbids. Where it makes a site's atoms differ, the largest is given. An NQR line leaves out the hyperfine field of that order, which would split it.", "The remaining notes are on the crystal's structure and ground state.", "r²SCAN puts the magnetic metals Cr, Fe and Co too low in energy beside many of their compounds, so one that has been made can seem unstable, most of all where that element is among its competing phases.", "The magnetic orders were compared without spin–orbit coupling, which is strong on Rh, and can change which is lowest.", "r²SCAN can give a metal moments that are too large, or that the real one lacks, and can choose the wrong order."], "caution": "Some of these results are doubtful; see the notes after them.", "values": {"sites": {"Fe": {"Vzz_1e21_V_per_m2": 3.11, "asymmetry": 0.0}, "Rh": {"Vzz_1e21_V_per_m2": 0.52, "asymmetry": 0.0}, "Au": {"Vzz_1e21_V_per_m2": 13.4, "asymmetry": 0.0, "Vzz_axis": "along c", "isotope": "197Au", "quadrupole_coupling_size_MHz": 177, "highest_NQR_line_MHz": 88.4}}}, "structure": {"cell": {"a": 3.884, "c": 7.434}, "sites": [["Fe", "4d", 0, 0.5, 0.25], ["Rh", "2a", 0, 0, 0], ["Au", "2b", 0, 0, 0.5]], "relaxed_in": "r²SCAN", "starting_structure": "a calculated one from the Alexandria database"}, "ground_state": {"method": "r²SCAN", "program": "dft", "energy_above_hull_meV_per_atom": 94, "magnetic_order": "ferromagnetic"}, "notes_on_the_results": {"notes": ["By Löwdin's projections in the DFT code, Au's d orbitals hold 9.61 electrons, and dxy + dx²−y² − (dxz + dyz)/2 − dz² is −0.01, with z along the axis of Vzz. These counts move charge from anions to cations, so they compare only between sites with like neighbours, and to about 0.03 electron. A positive imbalance makes Vzz more positive, but uneven p orbitals, which aren't counted, often outweigh it.", "The gradient at Au is less sure than the known error says. Those of linear gold(I) were 11 to 38% too small, and those of square-planar gold(III) up to 1.9 mm/s off, most of all where the measured one is near zero.", "At Fe and Rh, a coarser mesh of k-points may change the gradient by up to a quarter, or by 0.04 × 10²¹ V/m² where it is small."]}, "run_times": {"this_property": ["r²SCAN single point with electric field gradients (4 atoms, 18,000 k-points, spin-polarised): 32 s on 16 vCPUs (Intel Xeon).", "r²SCAN single point with electric field gradients on a coarser k-mesh as a check (4 atoms, 6,615 k-points, spin-polarised): 3.9 min on 4 vCPUs (Intel Xeon).", "r²SCAN single point (4 atoms, 3,888 k-points, spin-polarised): 76 s on 4 vCPUs (AMD EPYC).", "Together these used 29 vCPU-minutes."]}}